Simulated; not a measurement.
{"formula": "KVCl2F", "space_group": "P4/mmm", "property": "refractive index and optical absorption", "method": {"name": "r²SCAN+U by independent particles, moved to HSE06's gap, without excitons, local fields, phonons or spin–orbit coupling", "program": "dft", "known_error": "We have no test on magnets, and in our tests on 54 other crystals with direct gaps over 1.2 eV, it missed the refractive index measured below the gap by 3% on average."}, "notes": ["In a magnet one shift for all transitions is crude, and those within an ion's own shell, which colour many such crystals, are missing.", "The onsets share the error of HSE06's gap. In our tests on 44 magnetic insulators of 3d metals, HSE06 missed the measured gap, mostly an edge of absorption, by 0.7 eV on average, and was usually too wide.", "The remaining notes are on the crystal's structure and ground state.", "In our tests on five chlorides and bromides, the gap in r²SCAN with a U was up to 1.5 eV too narrow. We have tested no fluoride, whose gap may be several eV too narrow.", "r²SCAN+U can choose the wrong magnetic order, or give one to a crystal that really has none."], "structure": {"cell": {"a": 5.056, "c": 4.089}, "sites": [["K", "1a", 0, 0, 0], ["V", "1d", 0.5, 0.5, 0.5], ["Cl", "2e", 0, 0.5, 0.5], ["F", "1c", 0.5, 0.5, 0]], "relaxed_in": "r²SCAN+U (U = 1 eV on V)", "starting_structure": "a calculated one from the Alexandria database"}, "values": {"refractive_index_at_long_wavelengths": 1.67, "electronic_permittivity": 2.8, "refractive_index_at_589_nm": 1.69, "refractive_index_at_589_nm_by_polarisation": {"across c": 1.72, "along c": 1.63}, "birefringence_at_long_wavelengths": 0.085, "birefringence_at_589_nm": 0.092, "abbe_number": 47, "onset_of_direct_absorption_at_1_per_μm_eV": 5.67, "onset_above_band_gap_eV": 1.85, "onset_of_direct_absorption_at_10_per_μm_eV": 5.72, "direct_absorption_at_589_nm_per_μm": 0, "efficiency_of_an_ideal_solar_cell_0.5_μm_thick_by_direct_absorption_percent": 0.0}, "ground_state": {"method": "r²SCAN+U", "program": "dft", "energy_above_hull_meV_per_atom": 40, "magnetic_order": "antiferromagnetic"}, "notes_on_the_results": {"notes": ["Every transition is moved up by 1.14 eV, which makes the least direct gap 3.81 eV, as in HSE06. That is also its band gap.", "The transition across r²SCAN+U's least direct gap is forbidden or nearly so: its Kane energy 2|p|²/m is under 0.01 eV. No transition at that point up to 3.0 eV higher has a mean Kane energy of 1 eV.", "Direct absorption that is under 1 per μm, but can still matter in a thick piece, begins at the least direct gap of 3.81 eV.", "Some polarisation reaches 1 per μm at 5.42 eV, and at 5.67 eV all of them do, a spread of 0.25 eV. By axis, it is first reached at 5.67 eV across c and 5.42 eV along c. In between, the strongest absorption falls back to 1.6 per μm, at 5.62 eV.", "Up to 11 eV, the mean ε₂, smoothed by 0.1 eV, has peaks of 1.5 at 5.9 eV, 2.8 at 8.7 eV and 3.6 at 9.3 eV."]}, "run_times": {"this_property": ["HSE06 single point with band energies (10 atoms, 32 k-points, bands at 1 k-point, spin-polarised): 10 s on 16 vCPUs (Intel Xeon).", "r²SCAN+U single point with independent-particle optics (10 atoms, 192 k-points, 48-point k-mesh for the optics, 94 bands, k·p interpolation between the k-points, spin-polarised): 2.0 min on 4 vCPUs (Intel Xeon).", "r²SCAN+U single point with independent-particle optics (10 atoms, 192 k-points, 1 k-point for the optics, 29 empty bands, spin-polarised): 33 s on 4 vCPUs (Intel Xeon).", "Together these used 13 vCPU-minutes."]}}